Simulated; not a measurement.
{"formula": "C4H8AgFN8", "space_group": "P-1", "property": "band gap", "method": {"name": "HSE06, without phonons or spin–orbit coupling, but for the values that name the coupling", "program": "dft", "known_error": "In our tests on crystals of molecules or rare-gas atoms, HSE06's gap was 2 to 4.6 eV narrower than our G₀W₀'s and 3.8 narrower than one measured band gap, though 0.3 above one edge of absorption."}, "notes": ["Coordinates of k are in the reciprocal axes of the conventional cell."], "structure": {"cell": {"a": 6.048, "b": 7.525, "c": 9.582, "alpha": 94.02, "beta": 95.78, "gamma": 98.25}, "sites": [["Ag", "2i", 0.1398, 0.3678, 0.4196], ["C", "2i", 0.1464, 0.8728, 0.3217], ["C", "2i", 0.2977, 0.5191, 0.7519], ["C", "2i", 0.3712, 0.3643, 0.1158], ["C", "2i", 0.395, 0.7827, 0.4872], ["N", "2i", 0.0314, 0.0443, 0.7024], ["N", "2i", 0.1216, 0.5245, 0.6898], ["N", "2i", 0.1612, 0.3916, 0.0753], ["N", "2i", 0.2059, 0.8396, 0.4565], ["N", "2i", 0.2574, 0.8242, 0.2158], ["N", "2i", 0.431, 0.2057, 0.0829], ["N", "2i", 0.4359, 0.2659, 0.4744], ["N", "2i", 0.4891, 0.4958, 0.8119], ["H", "2i", 0.0392, 0.2796, 0.0578], ["H", "2i", 0.0766, 0.0012, 0.7994], ["H", "2i", 0.1012, -0.004, 0.6183], ["H", "2i", 0.1119, 0.4995, 0.1251], ["H", "2i", 0.2143, 0.8566, 0.1154], ["H", "2i", 0.3174, 0.1059, 0.0264], ["H", "2i", 0.3791, 0.7452, 0.2307], ["H", "2i", 0.4049, 0.8157, 0.9047], ["F", "2i", 0.1658, 0.9015, 0.9437]], "relaxed_in": "r²SCAN+rVV10", "starting_structure": "a measured one from the Crystallography Open Database"}, "values": {"band_gap_eV": 5.12, "gap_type": "indirect", "valence_top_at": "zone-boundary point k = (0, 0.5, 0)", "conduction_bottom_at": "zone-boundary point k = (−0.5, 0.5, 0.5)", "least_direct_gap_eV": 5.24, "least_direct_gap_at": "zone-boundary point k = (0, 0.5, 0)", "band_gap_with_spin_orbit_eV": 5.1}, "ground_state": {"method": "r²SCAN+rVV10", "program": "dft", "energy_above_hull_meV_per_atom": 123, "band_gap_eV": 4.07, "magnetic_order": "none"}, "notes_on_the_results": {"notes": ["The gap with spin–orbit coupling is HSE06's, less the 0.02 eV that the coupling takes from the gap in r²SCAN on this structure."]}, "run_times": {"this_property": ["HSE06 single point with band energies (44 atoms, 12 k-points, bands at 6 k-points): 26 s on 16 vCPUs (Intel Xeon).", "r²SCAN single point, 2 runs (44 atoms): 11 s (90 k-points) and 14 s (24 k-points) on 16 vCPUs.", "r²SCAN single point with band energies, 3 runs (44 atoms, 24 k-points): from 10 s (bands at 15 k-points) to 25 s (bands at 46 k-points) on 16 vCPUs, summing to 51 s.", "r²SCAN+SOC single point with band energies (44 atoms, 24 k-points, with a search for the band edges over many further k-points): 20 s on 16 vCPUs (AMD EPYC).", "Together these used 33 vCPU-minutes.", "Of these, the runs added for a study of the band edges with spin–orbit coupling (methods run: r²SCAN, r²SCAN+SOC) used 26 vCPU-minutes.", "A calculation may also rest on runs that weren't added for it."]}}